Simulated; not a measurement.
{"formula": "TiRuIrPt", "space_group": "Pmmm", "property": "orbital make-up of the electronic states", "method": {"name": "r²SCAN, with Löwdin's projections of the states", "program": "our DFT code", "known_error": "In our tests on 61 crystals, our DFT code and VASP agreed within 0.05 eV on a centre and 1 point on a share nine times in ten, but another choice of orbitals often changes a share by 10 to 60% of itself, and typically moves a centre by 0.1 eV, or by 0.3 for an early metal's d and 0.7 for a metal's p."}, "notes": ["Our DFT code projects the states on free atoms' orbitals, made orthogonal by Löwdin's method, and our own script averages over energy, so counts and shares are approximate.", "A shell's centre is the mean energy of the middle 80% of its filled states, over all its element's atoms, and its marks are the means around their 10% and 90% points. Its count includes its share of the bonds, so a formally empty shell has one too.", "Energies are from the Fermi level, and states are counted down to −12 eV, or −17 for Ti 3d. A shell may have gaps between its marks, so its centre is a mean and needn't be a level. Weight in a distant band can pull a mark far out, and the centre too.", "Densities of states are of both spins, and are converged to about 5%, except beside narrow peaks and in dips. Those at the Fermi level are averaged over about 0.1 eV, so beside a steep edge they take in its tail.", "The rest of the states lies in shells that aren't named, such as most elements' outer s, or in no orbital, as between the atoms. Most metals' empty p shells aren't projected on, so their neighbours' counts and shares take in part of that weight.", "These states are calculated without spin–orbit coupling, which would split Ir 5d and Pt 5d."], "values": {"filled_shells": {"Ti 3d": {"electrons_per_atom": 2.8, "centre_eV": -2.46, "lower_mark_eV": -5.6, "upper_mark_eV": -0.4}, "Ru 4d": {"electrons_per_atom": 7.3, "centre_eV": -2.51, "lower_mark_eV": -5.5, "upper_mark_eV": -0.5}, "Ir 5d": {"electrons_per_atom": 7.9, "centre_eV": -3.2, "lower_mark_eV": -5.7, "upper_mark_eV": -0.9}, "Pt 5d": {"electrons_per_atom": 8.8, "centre_eV": -4.18, "lower_mark_eV": -5.9, "upper_mark_eV": -1.5}}, "states_at_the_fermi_level_per_eV_per_atom": 0.78, "mean_states_per_eV_per_atom_in_ranges_from_the_fermi_level": {"−1.5 to 0 eV": 1.1, "−0.3 to 0 eV": 0.91, "0 to 0.3 eV": 0.57, "0 to 1.5 eV": 0.49}, "shares_at_the_fermi_level_percent": {"Ru 4d": 40, "Ir 5d": 19, "Ti 3d": 16, "Pt 5d": 9, "the rest": 15}, "states_at_the_fermi_level_per_eV_per_atom_of_its_element": {"Ti 3d": 0.5, "Ru 4d": 1.26, "Ir 5d": 0.59, "Pt 5d": 0.29}}, "structure": {"cell": {"a": 3.838, "b": 3.849, "c": 3.888}, "sites": [["Ti", "1a", 0, 0, 0], ["Ru", "1f", 0.5, 0.5, 0], ["Ir", "1d", 0.5, 0, 0.5], ["Pt", "1g", 0, 0.5, 0.5]], "relaxed_in": "r²SCAN", "starting_structure": "a calculated one from the Alexandria database"}, "ground_state": {"method": "r²SCAN", "program": "our DFT code", "energy_above_hull_meV_per_atom": 29, "magnetic_order": "none"}, "notes_on_the_results": {"notes": ["Within 1.5 eV of the Fermi level the density of states, per eV and atom and averaged over about 0.1 eV, is highest (1.34) at −1.35 eV. Within 1.5 eV of the Fermi level it is lowest (0.39) at +0.55 eV."]}, "run_times": {"this_property": ["Our DFT code, r²SCAN single point with density of states (4 atoms, 9×9×9 k-mesh, 17×17×17 k-mesh for the density of states): 28 s on 4 vCPUs (AMD EPYC)."]}}